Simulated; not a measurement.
{"material": "amorphous Si₄₂S₅₈", "family": "infrared chalcogenide glasses", "design": {"base": "S", "second": "Si", "second_percent": 42, "third": null, "third_percent": 0, "fourth": null, "fourth_percent": 0}, "nominal_atomic_percent": {"S": 58.0, "Si": 42.0}, "method": "One cell of this glass, which learned potentials quenched from the melt and DFT then relaxed. One cell's values scatter about the glass's. The melts were cooled under a load, which was chosen to bring six trial glasses near their measured densities. So fast a quench leaves more disorder than a real glass has, and the composition may really crystallise or unmix. VASP then calculated the cells in r²SCAN+rVV10 at one k-point, without spin. A cell counts as relaxed if no force is over 0.15 eV/Å. A learned potential proposes how the ions follow a strain or a field, and directions in which it slides are pinned. That can leave one cell's modulus a fifth too high. The moduli are Voigt's averages, an upper bound. Neighbours are counted within 0.4 Å of the sum of their covalent radii but not across four-membered rings, and their means are over the atoms. The mean bond length averages each kind of bond's median. The formation energy is from the elements' crystals and molecules, whose runs had their own cutoff and k-meshes, with no correction. The electrons' responses are plain r²SCAN's. The spectrum is of independent electrons on a finer mesh, with the empty bands raised by HSE06's shift. Tauc's line is fitted where α is 100,000 to 400,000 per cm. The index is at 1550 nm, from that spectrum alone. The index leaves out the defects' absorption, below the Tauc gap or under 0.25 eV in r²SCAN. A nearly gapless cell's index can be a fifth from the others'.", "check_against_measurements": {"summary": "Against measurements on chalcogenide films and glasses, this method's mean error, and its root-mean-square error in a change, were: density 3% low and 4% (32 cases, and 1 with no value); Young's modulus 14% low and 20% (32 cases); index 7% high and 11% (18 cases); dielectric constant κ 4% high and 24% (8 cases, and 2 with no value); Tauc gap 22% low and 29% (27 cases). Over amorphous materials of all sorts, they were 1% high and 2% for 50 bond lengths, and 1% high and 13% for 53 coordination numbers. Between like materials the Tauc gap did no better than predicting no change. There were too few cases to judge dielectric constant κ. No formation energy or thermal conductivity was compared.", "properties": {"density": {"bar": "met", "least_change_taken_as_resolved": "10%"}, "Young's modulus": {"bar": "missed, with an error in a change of 20%, against a bar of 13% and 44% for predicting no change", "least_change_taken_as_resolved": "22%"}, "refractive index": {"bar": "missed, with an error in a change of 11%, against a bar of 3.5% and 22% for predicting no change", "least_change_taken_as_resolved": "13%"}, "mean bond length": {"bar": "missed, with an error in a change of 2.7% among films, against a bar of 2% and 22% for predicting no change", "least_change_taken_as_resolved": "4%"}, "mean coordination number": {"bar": "missed, with an error in a change of 13% (15% among films), against a bar of 10% and 69% for predicting no change", "least_change_taken_as_resolved": "17%"}}, "failed": {"Tauc gap, between like materials": "an error in a change of 29%, against a bar of 9% and 24% for predicting no change"}}, "atoms_in_the_cell": {"S": 58, "Si": 42}, "density_g_per_cm3": 1.815, "youngs_modulus_gpa": 21.782, "mean_coordination": 2.84, "mean_bond_length_angstrom": 2.184, "formation_energy_ev_per_atom": -0.51, "static_dielectric_constant": 5.907, "refractive_index": 2.021, "tauc_gap_ev": 2.753, "bulk_modulus_gpa": 15.166, "shear_modulus_gpa": 8.64, "electronic_dielectric_constant": 4.098, "hse06_gap_between_levels_at_gamma_ev": 2.393, "failures": [], "structure_from_the_learned_potential": {"cubic_cell_side_angstrom": 13.999, "positions_angstrom": {"S": [[3.963, 1.236, 13.156], [11.4, 12.175, 10.618], [5.65, 1.733, 10.149], [13.298, 10.662, 13.911], [12.456, 13.587, 7.918], [0.7, 11.369, 6.819], [6.925, 3.801, 1.125], [0.283, 9.974, 9.943], [10.874, 0.928, 1.049], [11.51, 10.13, 7.696], [8.751, 7.99, 1.195], [7.532, 9.377, 3.853], [9.186, 12.673, 7.634], [7.884, 5.835, 3.989], [3.999, 2.142, 6.88], [2.13, 2.426, 10.185], [0.684, 13.348, 10.899], [4.882, 11.717, 3.575], [3.932, 13.204, 8.709], [13.359, 3.002, 2.12], [5.984, 12.972, 12.196], [7.189, 4.358, 10.209], [2.595, 13.323, 5.242], [3.934, 4.469, 12.705], [6.454, 13.844, 5.471], [5.528, 6.919, 2.026], [0.038, 7.907, 7.121], [8.842, 7.597, 10.242], [3.956, 10.1, 10.027], [12.518, 1.734, 10.644], [13.179, 13.024, 2.626], [8.179, 11.091, 10.57], [0.932, 2.294, 13.164], [12.712, 5.067, 13.66], [9.719, 12.55, 3.501], [8.605, 5.652, 13.162], [1.881, 10.969, 2.565], [2.293, 8.685, 13.392], [11.269, 7.98, 12.337], [12.848, 6.43, 3.003], [5.65, 7.228, 11.531], [7.147, 3.065, 6.782], [11.177, 1.474, 4.337], [6.465, 6.94, 8.074], [12.707, 9.67, 3.331], [6.313, 10.797, 7.594], [1.24, 4.505, 4.787], [7.023, 11.234, 0.928], [5.878, 0.71, 1.727], [0.285, 6.446, 11.345], [2.028, 5.25, 1.702], [10.566, 4.545, 10.882], [3.525, 5.146, 9.332], [3.481, 6.939, 6.381], [8.993, 0.542, 11.161], [2.475, 1.881, 2.514], [1.73, 7.901, 3.906], [10.334, 4.296, 2.177]], "Si": [[11.063, 12.072, 8.501], [12.777, 13.698, 10.034], [11.367, 2.523, 2.513], [12.434, 11.13, 1.817], [4.262, 11.166, 8.185], [4.713, 5.787, 7.695], [8.091, 1.851, 12.656], [7.449, 12.145, 8.835], [2.613, 10.38, 6.561], [2.964, 11.358, 4.416], [7.416, 7.527, 2.812], [3.888, 6.056, 11.251], [4.52, 1.538, 3.156], [5.981, 1.27, 6.969], [13.098, 7.071, 13.011], [11.274, 13.827, 3.004], [2.804, 2.734, 12.19], [10.115, 11.417, 1.678], [9.93, 6.435, 11.684], [7.039, 6.468, 10.087], [4.871, 3.757, 4.0], [0.336, 8.762, 0.27], [0.548, 1.465, 11.248], [5.909, 0.013, 8.924], [7.432, 2.084, 2.507], [2.646, 3.868, 3.257], [0.681, 9.209, 2.611], [5.844, 1.096, 12.163], [8.605, 12.53, 0.213], [4.567, 13.637, 4.469], [2.194, 8.951, 9.702], [0.922, 6.022, 3.343], [8.378, 9.929, 1.957], [8.609, 0.892, 0.799], [12.37, 4.849, 1.702], [13.634, 9.864, 7.914], [2.102, 7.545, 11.556], [8.638, 4.038, 11.766], [5.195, 3.853, 6.338], [2.152, 8.259, 7.427], [6.311, 5.029, 2.715], [8.096, 12.744, 11.917]]}}, "structure_relaxed_by_dft": {"cubic_cell_side_angstrom": 14.062, "positions_angstrom": {"S": [[4.077, 1.266, 13.307], [11.454, 12.215, 10.716], [5.662, 1.726, 10.214], [13.346, 10.724, 13.966], [12.511, 13.667, 8.033], [0.738, 11.465, 6.899], [6.862, 3.741, 1.06], [0.315, 10.047, 9.992], [10.962, 0.878, 0.984], [11.588, 10.228, 7.754], [8.601, 8.129, 0.994], [7.486, 9.385, 3.76], [9.241, 12.785, 7.747], [8.013, 5.863, 3.778], [3.988, 2.172, 6.919], [2.163, 2.375, 10.311], [0.697, 13.364, 10.979], [4.882, 11.821, 3.611], [3.947, 13.26, 8.737], [13.472, 2.971, 2.133], [6.041, 13.045, 12.229], [7.239, 4.365, 10.29], [2.574, 13.393, 5.264], [3.936, 4.459, 12.755], [6.419, 13.88, 5.608], [5.486, 6.869, 2.0], [0.045, 8.005, 7.141], [8.818, 7.639, 10.414], [3.993, 10.132, 10.032], [12.61, 1.705, 10.801], [13.18, 13.042, 2.676], [8.209, 11.161, 10.617], [1.005, 2.17, 13.304], [13.113, 5.083, 13.699], [9.702, 12.628, 3.468], [8.551, 5.649, 13.296], [1.884, 11.001, 2.587], [2.264, 8.705, 13.394], [11.255, 7.962, 12.593], [12.948, 6.39, 2.956], [5.606, 7.205, 11.617], [7.135, 3.096, 6.861], [11.193, 1.508, 4.256], [6.461, 6.957, 8.187], [12.741, 9.671, 3.279], [6.358, 10.853, 7.642], [1.334, 4.545, 4.781], [7.002, 11.405, 0.91], [5.951, 0.668, 1.877], [0.171, 6.667, 11.262], [2.107, 5.276, 1.699], [10.602, 4.595, 11.073], [3.531, 5.116, 9.378], [3.489, 7.013, 6.439], [9.039, 0.553, 11.173], [2.552, 1.914, 2.539], [1.711, 7.938, 3.892], [10.457, 4.272, 1.924]], "Si": [[11.125, 12.149, 8.601], [12.842, 13.742, 10.148], [11.453, 2.508, 2.411], [12.447, 11.176, 1.807], [4.298, 11.227, 8.197], [4.702, 5.828, 7.75], [8.152, 1.843, 12.693], [7.483, 12.211, 8.882], [2.642, 10.469, 6.58], [2.964, 11.437, 4.436], [7.389, 7.553, 2.669], [3.85, 6.034, 11.299], [4.569, 1.554, 3.236], [5.966, 1.303, 7.056], [13.169, 7.115, 13.074], [11.273, 13.89, 2.972], [2.844, 2.675, 12.306], [10.11, 11.462, 1.669], [9.904, 6.46, 11.856], [7.039, 6.469, 10.197], [4.949, 3.781, 4.027], [0.324, 8.816, 0.249], [0.581, 1.404, 11.372], [5.922, 0.009, 8.993], [7.555, 2.101, 2.482], [2.737, 3.91, 3.257], [0.672, 9.243, 2.589], [5.909, 1.108, 12.231], [8.649, 12.618, 0.193], [4.571, 13.727, 4.542], [2.214, 9.02, 9.721], [0.968, 6.029, 3.318], [8.311, 10.021, 1.889], [8.686, 0.915, 0.751], [12.528, 4.807, 1.627], [13.715, 9.954, 7.964], [2.081, 7.572, 11.554], [8.655, 4.057, 11.885], [5.196, 3.885, 6.378], [2.157, 8.355, 7.45], [6.362, 5.012, 2.662], [8.161, 12.82, 11.96]]}}, "run_times": ["melt and quench on a learned NEP in LAMMPS, and an anneal on PET-MAD-S 1.6, 6 runs (100 atoms): 1,188 to 1,248 s each on 4 vCPUs (AMD EPYC).", "r²SCAN+rVV10 relaxation in VASP, 6 runs (100 atoms): 406 to 1,847 s each on 16 vCPUs (AMD EPYC, Intel Xeon).", "r²SCAN response to a field in VASP, 4 runs (100 atoms): 776 to 1,971 s each on 16 vCPUs (AMD EPYC, Intel Xeon).", "r²SCAN+rVV10 force constants in VASP, 4 runs (100 atoms): 605 to 999 s each on 16 vCPUs (AMD EPYC).", "r²SCAN+rVV10 elastic constants in VASP, 5 runs (100 atoms): 831 to 1,583 s each on 16 vCPUs (AMD EPYC, Intel Xeon).", "HSE06 levels in VASP, 4 runs (100 atoms): 114 to 150 s each on 16 vCPUs (AMD EPYC, Intel Xeon).", "r²SCAN optical spectrum in VASP, 4 runs (100 atoms): 305 to 587 s each on 16 vCPUs (AMD EPYC, Intel Xeon).", "r²SCAN+rVV10 elastic constants in VASP, with no result: 1,158 s on 16 vCPUs (AMD EPYC)."]}